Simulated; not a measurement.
{"formula": "Au2Zn3Ga", "space_group": "Pmc2_1", "property": "orbital make-up of the electronic states", "method": {"name": "r²SCAN, with Löwdin's projections of the states", "program": "our DFT code", "known_error": "In our tests on 61 crystals, our DFT code and VASP agreed within 0.05 eV on a centre and 1 point on a share nine times in ten, but another choice of orbitals often changes a share by 10 to 60% of itself, and typically moves a centre by 0.1 eV, or by 0.3 for an early metal's d and 0.7 for a metal's p."}, "notes": ["Our DFT code projects the states on free atoms' orbitals, made orthogonal by Löwdin's method, and our own script averages over energy, so counts and shares are approximate.", "A shell's centre is the mean energy of the middle 80% of its filled states, over all its element's atoms, and its marks are the means around their 10% and 90% points. Its count includes its share of the bonds, so a formally empty shell has one too.", "In our tests against measurement (in arXiv:1505.05245 and arXiv:2007.11150), r²SCAN put the d states of Zn and Cd 1.6 to 3.2 eV too high.", "Energies are from the Fermi level, and states are counted down to −12 eV, or −17 for Zn 3d, Ga 4s and Ga 4p. A shell may have gaps between its marks, so its centre is a mean and needn't be a level. Weight in a distant band can pull a mark far out, and the centre too.", "Densities of states are of both spins, and are converged to about 5%, except beside narrow peaks and in dips. Those at the Fermi level are averaged over about 0.1 eV, so beside a steep edge they take in its tail.", "These states are calculated without spin–orbit coupling, which would split Au 5d."], "caution": "Some of these results are doubtful; see the notes after them.", "structure": {"cell": {"a": 3.333, "b": 8.622, "c": 6.829}, "sites": [["Au", "2a", 0, 0.1161, 0], ["Au", "2b", 0.5, 0.3837, 0.4643], ["Zn", "2a", 0, 0.176, 0.6183], ["Zn", "2a", 0, 0.4146, 0.1568], ["Zn", "2b", 0.5, 0.3298, 0.8546], ["Ga", "2b", 0.5, 0.0979, 0.3064]], "relaxed_in": "r²SCAN", "starting_structure": "a calculated one from the Alexandria database"}, "values": {"filled_shells": {"Au 5d": {"electrons_per_atom": 9.7, "centre_eV": -5.4, "lower_mark_eV": -7.2, "upper_mark_eV": -4.1}, "Zn 3d": {"electrons_per_atom": 10.0, "centre_eV": -7.78, "lower_mark_eV": -8.3, "upper_mark_eV": -6.9}, "Ga 4s": {"electrons_per_atom": 1.5, "centre_eV": -6.18, "lower_mark_eV": -9.8, "upper_mark_eV": -1.3}, "Ga 4p": {"electrons_per_atom": 2.5, "centre_eV": -4.12, "lower_mark_eV": -8.4, "upper_mark_eV": -0.7}}, "states_at_the_fermi_level_per_eV_per_atom": 0.27, "mean_states_per_eV_per_atom_in_ranges_from_the_fermi_level": {"−1.5 to 0 eV": 0.27, "−0.3 to 0 eV": 0.24, "0 to 0.3 eV": 0.28, "0 to 1.5 eV": 0.27}, "shares_at_the_fermi_level_percent": {"Ga 4p": 25, "Au 5d": 8, "Ga 4s": 7, "Zn 3d": 1, "the rest": 58}, "states_at_the_fermi_level_per_eV_per_atom_of_its_element": {"Au 5d": 0.069, "Zn 3d": 0.006, "Ga 4s": 0.12, "Ga 4p": 0.41}}, "ground_state": {"method": "r²SCAN", "program": "our DFT code", "energy_above_hull_meV_per_atom": 50, "magnetic_order": "none"}, "notes_on_the_results": {"notes": ["Within 1.5 eV of the Fermi level the density of states, per eV and atom and averaged over about 0.1 eV, is highest (0.31) at −1.25 eV. Within 1.5 eV of the Fermi level it is lowest (0.23) at +1.30 eV.", "The rest of the states lies in shells that aren't named, such as most elements' outer s, or in no orbital, as between the atoms. At the Fermi level it is so large that the named shells are a poor description. Most metals' empty p shells aren't projected on, so their neighbours' counts and shares take in part of that weight."]}, "run_times": {"this_property": ["Our DFT code, r²SCAN single point with density of states (12 atoms, 220 k-points, 1,600-point k-mesh for the density of states): 52 s on 16 vCPUs (AMD EPYC)."]}}